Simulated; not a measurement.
{"formula": "Mg7Al22O40", "space_group": "Cm", "property": "vacancy", "of": {"defect": "O vacancy", "site": ["O", "2a", 0.4906, 0, 0.4329], "charge": 0}, "method": {"name": "r²SCAN supercell, relaxed in a fixed cell", "program": "dft", "known_error": "In 25 pure metals the vacancy's energy was 0.3 eV from the measured one on average and up to 1.1 eV off, and O's in twelve oxides 0.8 eV and up to 1.9; no alloy or metallic compound was checked, and of magnetic compounds only two oxides, whose O vacancies were 0.3 and 0.9 eV too high."}, "notes": ["It is in a supercell of 207 atoms that repeats every 9.8 Å.", "In the compound the chemical potential of O is at most its element's, and wherever it is lower, the vacancy costs less by as much.", "Only the neutral defect was calculated, though in a crystal with a gap a charged one may cost less.", "An element's sites are numbered in the order in which the structure lists them.", "The remaining notes are on the crystal's structure and ground state.", "The gap in r²SCAN is typically 20 to 30% too narrow, by our tests."], "structure": {"cell": {"a": 9.82, "b": 5.678, "c": 23.395, "beta": 98.23}, "sites": [["Mg", "2a", 0, 0, 0], ["Mg", "2a", 0.0557, 0, 0.1555], ["Mg", "2a", 0.1253, 0, 0.8774], ["Mg", "2a", 0.2491, 0, 0.7523], ["Mg", "2a", 0.4055, 0, 0.2057], ["Mg", "2a", 0.6557, 0, 0.9549], ["Mg", "2a", 0.7177, 0, 0.6749], ["Al", "2a", 0.1438, 0, 0.3868], ["Al", "2a", 0.1829, 0, 0.5999], ["Al", "2a", 0.3281, 0, 0.9783], ["Al", "2a", 0.4617, 0, 0.3589], ["Al", "2a", 0.5039, 0, 0.5732], ["Al", "2a", 0.5293, 0, 0.08], ["Al", "2a", 0.5886, 0, 0.7994], ["Al", "2a", 0.7308, 0, 0.1802], ["Al", "2a", 0.8008, 0, 0.4087], ["Al", "2a", 0.853, 0, 0.5509], ["Al", "2a", 0.918, 0, 0.774], ["Al", "2a", 0.9313, 0, 0.2822], ["Al", "4b", 0.0751, 0.2511, 0.4801], ["Al", "4b", 0.1819, 0.2521, 0.2818], ["Al", "4b", 0.2797, 0.249, 0.0797], ["Al", "4b", 0.3724, 0.2452, 0.8781], ["Al", "4b", 0.4668, 0.2542, 0.6763], ["O", "2a", 0.0531, 0, 0.7219], ["O", "2a", 0.0862, 0, 0.242], ["O", "2a", 0.1587, 0, 0.5241], ["O", "2a", 0.196, 0, 0.0334], ["O", "2a", 0.2739, 0, 0.3307], ["O", "2a", 0.2851, 0, 0.835], ["O", "2a", 0.3772, 0, 0.1233], ["O", "2a", 0.3719, 0, 0.6268], ["O", "2a", 0.4621, 0, 0.9262], ["O", "2a", 0.4906, 0, 0.4329], ["O", "2a", 0.5584, 0, 0.7213], ["O", "2a", 0.6011, 0, 0.2359], ["O", "2a", 0.6645, 0, 0.5272], ["O", "2a", 0.6827, 0, 0.0396], ["O", "2a", 0.7746, 0, 0.8254], ["O", "2a", 0.7809, 0, 0.3285], ["O", "2a", 0.862, 0, 0.1298], ["O", "2a", 0.8755, 0, 0.6279], ["O", "2a", 0.9608, 0, 0.9163], ["O", "2a", 0.9872, 0, 0.4287], ["O", "4b", 0.0106, 0.2405, 0.8244], ["O", "4b", 0.0349, 0.2359, 0.3286], ["O", "4b", 0.1037, 0.2604, 0.626], ["O", "4b", 0.1392, 0.2774, 0.1298], ["O", "4b", 0.2119, 0.2508, 0.4273], ["O", "4b", 0.2424, 0.2292, 0.9293], ["O", "4b", 0.3236, 0.2777, 0.2362], ["O", "4b", 0.3335, 0.2712, 0.7236], ["O", "4b", 0.4231, 0.2243, 0.034], ["O", "4b", 0.4352, 0.248, 0.5275]], "relaxed_in": "r²SCAN", "starting_structure": "a calculated one from the Materials Project"}, "values": {"formation_energy_with_its_atom_put_in_its_element_eV": 6.54, "the_same_with_no_atom_moved_eV": 6.89, "element_as": "O₂ molecules", "change_of_net_moment_muB": 0.0}, "ground_state": {"method": "r²SCAN", "program": "dft", "energy_above_hull_meV_per_atom": 41, "magnetic_order": "none"}, "notes_on_the_results": {"notes": ["Of the sites that DFT relaxed, the cheapest is O10.", "Relaxing moves the nearest atoms: 3 Al by between 0.24 Å inwards and 0.07 Å outwards.", "The crystal's gap in r²SCAN is 4.56 eV, and the vacancy leaves 2.0 electrons in it, about 1.7 eV above the valence band.", "A learned potential (PET-OMat) gave DFT its first guesses, and found no other low minimum by pushing the atoms around this vacancy. Also relaxed: O3, 0.43 eV higher (its largest move is Al's 0.18 Å and its highest filled level lies about 1.9 eV above the valence band); O30, 0.48 eV higher (its largest move is Al's 0.15 Å and its highest filled level lies about 1.9 eV above the valence band); O26, 0.49 eV higher (its largest move is Mg's 0.21 Å and its highest filled level lies about 2.4 eV above the valence band); O6, 0.55 eV higher; O9, 0.56 eV higher; O28, 0.57 eV higher; O19, 0.61 eV higher. Further sites were relaxed only with that potential, which puts O15, O12, O27 and 7 more higher, though it can misrank them, but can't rule out O1, O25, O18 and 9 more."]}, "run_times": {"this_property": ["Choice of a supercell: 1 s on 16 vCPUs (AMD EPYC).", "The learned potential PET-OMat, relaxations of a supercell with a vacancy (206 atoms, 30 defect positions): 7.9 min on 16 vCPUs (AMD EPYC).", "r²SCAN relaxation in a fixed cell, 9 runs (4 k-points): from 51 s (207 atoms, 6 steps) to 1.8 min (206 atoms, 7 steps) on 16 vCPUs (Intel Xeon), summing to 13 min.", "r²SCAN single point, 27 runs: from 18 s (69 atoms, 12 k-points) to 2.0 min (206 atoms, 4 k-points, spin-polarised) on 16 vCPUs, summing to 32 min.", "Together these used 14 vCPU-hours.", "Its runs, timed or not, include those on the perfect crystal, but not any shared ones behind its element's energy."]}}